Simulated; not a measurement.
{"formula": "BaMo6Te3S3", "space_group": "P-6", "property": "plasma frequency and Fermi velocity", "method": {"name": "r²SCAN+rVV10", "program": "The DFT code and BoltzTraP2 26.3.1", "known_error": "In our tests on 28 metals, its plasma frequencies missed the measured ones by 13% in the median and were mostly too high, most of all in the magnets Fe and FeSn, at 1.7 and 2.6 times the measured."}, "caution": "Some of these results are doubtful; see the notes after them.", "structure": {"cell": {"a": 9.105, "c": 4.491}, "sites": [["Ba", "1a", 0, 0, 0], ["Mo", "3j", 0.1685, 0.4991, 0], ["Mo", "3k", 0.1637, 0.6648, 0.5], ["Te", "3k", 0.3299, 0.0275, 0.5], ["S", "3j", 0.0188, 0.6608, 0]], "relaxed_in": "r²SCAN+rVV10", "starting_structure": "a calculated one, made by putting other elements into a structure from the Materials Project or the Crystallography Open Database and relaxing it with the learned potential PET-OMat"}, "values": {"plasma_frequency_eV": null, "rms_fermi_velocity_1e5_m_per_s": null, "resistivity_times_mean_free_path_1e-16_ohm_m2": null}, "ground_state": {"method": "r²SCAN+rVV10", "program": "dft", "energy_above_hull_meV_per_atom": 24, "magnetic_order": "none"}, "notes_on_the_results": {"notes": ["BoltzTraP2 interpolated the bands from 11802 irreducible k-points. The sums over the Fermi surface are at 300 K, without spin–orbit coupling. The plasma frequency is Drude's, unscreened. All electrons are taken to have one mean free path λ, which isn't calculated. Correlations that make electrons heavier are left out. The figures below failed a check, so they are only a guide, and aren't given as values.", "The plasma frequency is 0.04 eV in the ab plane and 1.41 along c, with a root mean square of 0.82. The root-mean-square velocity is 5.20 × 10⁵ m/s. On their own k-mesh, these sums have 0.023 states per eV and atom at the Fermi level.", "The resistivity times λ is 19000 × 10⁻¹⁶ Ω m² in the ab plane and 162 along c, with a harmonic mean of 478. A product of over 999 isn't given as a value, since it is only rough, and the k-mesh's noise can make it far too low.", "With under 0.02 states per eV and atom at the Fermi level the sums are unsure, since the k-meshes may miss or misjudge such small pockets of carriers. The valence and conduction bands overlap by next to nothing, if at all, so the number of carriers depends strongly on the temperature.", "A plasma frequency under 0.2 eV may be mostly the k-mesh's noise.", "The remaining notes are on the crystal's structure and ground state.", "The ground state's bands, in r²SCAN+rVV10, touch or overlap only slightly, and that functional can close a real gap."]}, "run_times": {"this_property": ["r²SCAN+rVV10 single point with band energies, 23 runs (13 atoms, 112 k-points): from 10 s (bands at 30 k-points) to 2.4 min (bands at 1,312 k-points) on 16 vCPUs (AMD EPYC), summing to 29 min.", "BoltzTraP2, band interpolation and Boltzmann transport, 5 runs (13 atoms, 3 bands): from 3 s (30 irreducible k-points) to 14 s (1,428 irreducible k-points) on 4 vCPUs (AMD EPYC), summing to 29 s.", "BoltzTraP2, band interpolation and Boltzmann transport, 2 runs (13 atoms, 3 bands): 1.7 min (4,230 irreducible k-points) and 9.7 min (11,802 irreducible k-points) on 32 vCPUs.", "Together these used 14 vCPU-hours."]}}